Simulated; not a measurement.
{"formula": "Co3O4", "space_group": "Fd-3m", "property": "the electronic and static permittivities, Born charges and optical vibrations at Γ", "method": {"name": "the dielectric response, starting from the crystal as relaxed in PBE", "program": "our DFT code", "run_in": "PBE", "as_run": ["Our DFT code calculated the response to a field and the vibrations at Γ by perturbation theory in PBE, for the relaxed crystal, in its magnetic order. The k-mesh may be coarse for the vibrations. It wasn't refined further, since a small error in their forces would change the static permittivity by under 4%."], "by_quantity": ["birefringence: PBE, of the electrons alone, at long wavelengths; in size", "refractive index: PBE, of the electrons alone, at long wavelengths"], "in_general": "Perturbation theory gives the electronic permittivity and, except in most magnets, the Born charges. Where it can't take the ground state's functional, another stands in. Harmonic vibrations give the ions' part. Against measurements, r²SCAN's electronic permittivity was typically 5% off (HSE06's 2%), at worst 31% high or 66% low, and the top frequency 3%. Across 120 crystals, r²SCAN's static permittivity was typically 4% off below 20, and 21% above. Our DFT code gives the electrons' response and force constants. A repeat uses VASP. Our own scripts take slopes where runs give only forces or Berry phases, impose symmetry and sum rules, find the modes, and apply Gonze and Lee's formulas.", "caveats": ["In our tests r²SCAN's ε∞ was 7% above measurement in GaAs, but 29% in Cu₂O, whose band edge has d states."]}, "caution": "Some of these results are doubtful; see the notes after them.", "structure": {"origin_choice": 2, "cell": {"a": 8.102}, "sites": [["Co", "8a", 0.125, 0.125, 0.125], ["Co", "16d", 0.5, 0.5, 0.5], ["O", "32e", 0.2628, 0.2628, 0.2628]], "relaxed_in": "PBE", "starting_structure": "a measured one from the Crystallography Open Database"}, "values": {"electronic_permittivity": 25.97, "static_permittivity": 31.1, "refractive_index": 5.096, "birefringence": 0, "lowest_optical_vibration_at_Γ_in_cm⁻¹": 181, "highest_vibration_at_Γ_without_the_longitudinal_shift_in_cm⁻¹": 619, "highest_vibration_at_Γ_with_the_longitudinal_shift_in_cm⁻¹": 619}, "notes_on_the_results": {"notes": ["Our DFT code calculated the response to a field and the vibrations at Γ by perturbation theory in PBE, for the relaxed crystal, in its magnetic order. The k-mesh may be coarse for the vibrations. It wasn't refined further, since a small error in their forces would change the static permittivity by under 4%.", "Electronic permittivity ε∞, with the ions held: 25.97. Well below the gap and above the vibrations, the mean gives a refractive index of 5.096. In PBE, whose gaps are usually too narrow, the least direct gap is only 0.35 eV, so the index and the figures that follow from it may be too large. In our tests r²SCAN's ε∞ was 7% above measurement in GaAs, but 29% in Cu₂O, whose band edge has d states.", "Born charges in e, as means over directions: Co1 +2.69, Co2 +2.72 (principal values +2.31, +2.31 and +3.52), O −2.03 (principal values −2.16, −2.16 and −1.78).", "Static permittivity, with the ions free and the cell held: 31.1. Of the 5.09 that the ions add to the mean, 3.51 comes from the vibration at 519 cm⁻¹ (kinetic energy 67% O and 33% Co) and 1.43 from that at 211 cm⁻¹ (88% Co and 12% O). The polar vibrations' mean frequency, weighted by what each adds and taken over inverse squares, is 334 cm⁻¹.", "Optical vibrations at Γ, without the longitudinal shift, in cm⁻¹: 181 (×3), 211* (×3), 226 (×3), 336 (×2), 361* (×3), 418 (×3), 442, 447 (×2), 480 (×3), 483 (×3), 506 (×2), 519* (×3), 560 (×3), 585* (×3), 616, 619. Those marked * are infrared-active. The lowest one's kinetic energy is 92% Co, and the highest one's 100% O. With the field that a long polar wave brings, the polar vibrations reach 587 cm⁻¹ at most, so the highest frequency is still the 619 of one that isn't polar."], "on_the_method": {"caveats": ["In PBE, whose gaps are usually too narrow, the least direct gap is only 0.35 eV, so the index and the figures that follow from it may be too large."]}}, "run_times": {"this_calculation": ["Our DFT code, PBE DFPT Γ-point phonons, permittivity and Born charges with their ground state (14 atoms, 7×7×7 k-mesh, 12×12×12 k-mesh for the field's response in a reduced basis, spin-polarised): 9.9 min on 16 vCPUs (AMD EPYC)."]}}